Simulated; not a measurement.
{"formula": "Cu2SiTe3", "space_group": "Imm2", "property": "surface energy and work function", "of": {"face": "(0 1 0)", "termination": "CuTe, with SiTe at 2.09 Å beneath it as cut"}, "method": {"name": "r²SCAN+rVV10 on a slab", "program": "dft", "known_error": "In our r²SCAN tests, work functions were 0.2 eV too low on average and up to 0.7 (37 faces of 16 crystals), and five elements' mean surface energies within 21% of measurement; compounds' are untested."}, "notes": ["The surface stress is rough: in our test on one face of a metal, it went from 0.8 to 1.9 N/m with the mesh and the thickness.", "The cut breaks 8.1 Cu–Te (2.55 Å) bonds per nm², for the two new faces together.", "The slab is bare and stoichiometric. A learned potential (PET-OMat) chose its cut and starting positions, from which r²SCAN+rVV10 relaxed it. A reconstruction may have been missed, and no other thickness was tried.", "The values leave out spin–orbit coupling.", "The remaining notes are on the crystal's structure and ground state.", "r²SCAN+rVV10 puts Cu's and Ag's filled d levels too high, so such a compound's gap is typically 0.6 to 1.1 eV too narrow, and can close."], "values": {"surface_energy_J_per_m2": 0.45, "work_function_eV": 4.5, "tensile_surface_stress_averaged_over_directions_N_per_m": -0.1, "outer_atoms_move_out_from_slab_middle_A": {"Cu": -0.57, "Te": 0.1}}, "structure": {"cell": {"a": 4.212, "b": 12.439, "c": 5.872}, "sites": [["Cu", "4d", 0, 0.3338, 0], ["Si", "2a", 0, 0, 0.0266], ["Te", "2b", 0, 0.5, 0.2564], ["Te", "4d", 0, 0.1693, 0.2599]], "relaxed_in": "r²SCAN+rVV10", "starting_structure": "a calculated one from the Materials Project", "slab": {"atoms": 18, "thickness_A": 18.7, "surface_cell": {"a": 4.21, "b": 5.87, "gamma": 90.0}}}, "ground_state": {"method": "r²SCAN+rVV10", "program": "dft", "energy_above_hull_meV_per_atom": 24, "magnetic_order": "none"}, "run_times": {"this_property": ["The learned potential PET-OMat, first guess at the structure, which DFT may not use (6 atoms): 8 s on 4 vCPUs (AMD EPYC).", "The learned potential PET-OMat, screening and relaxations of candidate slabs, 4 runs (at most 112 atoms): from 40 s (1 face) to 4.0 min (14 faces) on 16 vCPUs (AMD EPYC), summing to 6.7 min.", "r²SCAN+rVV10 relaxation in a fixed cell, 4 runs (cell with vacuum): from 36 s (18 atoms, 63 k-points, 6 steps) to 2.2 min (36 atoms, 30 k-points, 7 steps) on 16 vCPUs (AMD EPYC), summing to 5.2 min.", "r²SCAN+rVV10 single point, 8 runs: from 20 s (6 atoms, 1,216 k-points) to 1.9 min (36 atoms, 56 k-points, cell with vacuum) on 16 vCPUs (AMD EPYC), summing to 6.9 min.", "Together these used 5.0 vCPU-hours.", "These runs were for 4 cuts of its faces together."]}}